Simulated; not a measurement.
{"formula": "Rb2SiF6", "space_group": "Fm-3m", "property": "Seebeck coefficient against doping and temperature", "of": {"carriers": "electrons"}, "method": {"name": "Boltzmann equation at a constant relaxation time, on HSE06's bands with spin–orbit coupling, as our own script fitted them to its levels and r²SCAN's", "program": "The DFT code and BoltzTraP2 26.3.1", "known_error": "In our only tests with gaps over 1 eV in r²SCAN, on three oxides and TiCoSb, whose gaps reach 2.2 eV, it fell short of all 14 measured coefficients, typically by a third."}, "notes": ["BoltzTraP2 interpolated the bands from 37 k-points that symmetry leaves distinct, and misses further points near the edges by about 1 meV.", "Each mass is that of one parabolic band with as many electrons and the same conductivity or Seebeck coefficient.", "While one sign of carrier conducts, the coefficient depends on how the relaxation time changes with energy, and not on its length. The second set of values has scattering in proportion to the density of states, which in doped crystals missed measurements by more, nearly always falling short, and sometimes had the wrong sign.", "The highest power factor is sought among the dopings of 10¹⁷ to 10²¹ per cm³ that give the coefficient the carriers' own sign, and leave the Fermi level within 0.5 eV of the gap.", "Doping only moves the Fermi level in the static crystal's bands, which is crude at 10²¹ per cm³. Phonon drag and polarons are left out, and whether the crystal can be so doped or so heated isn't calculated.", "The remaining notes are on the crystal's structure and ground state.", "The gap of a halide in r²SCAN is typically 25 to 35% too narrow, by our tests."], "caution": "Some of these results are doubtful; see the notes after them.", "values": {"net_doping_per_cm3": [1e+18, 1e+19, 1e+20, 1e+21], "seebeck_coefficient_microvolt_per_K": {"300 K": [-413, -221, -72, null], "600 K": [-502, -307, -130, null], "900 K": [-556, -358, -173, null]}, "seebeck_coefficient_with_scattering_by_density_of_states_microvolt_per_K": {"300 K": [-364, -179, -49, null], "600 K": [-455, -261, -95, null], "900 K": [-508, -312, -132, null]}, "conductivity_over_relaxation_time_1e18_per_ohm_m_s": {"300 K": [0.052, 0.52, 5.1, null], "600 K": [0.051, 0.51, 5.0, null], "900 K": [0.051, 0.5, 5.0, null]}, "fermi_level_above_the_conduction_band_bottom_eV": {"300 K": [-0.06, 0.01, 0.14, null], "600 K": [-0.17, -0.05, 0.13, null], "900 K": [-0.31, -0.12, 0.1, null]}, "conductivity_mass_in_electron_masses": {"300 K": [0.54, 0.54, 0.55, null], "600 K": [0.55, 0.55, 0.56, null], "900 K": [0.56, 0.56, 0.57, null]}, "seebeck_mass_in_electron_masses": {"300 K": [0.53, 0.53, 0.54, null], "600 K": [0.54, 0.54, 0.54, null], "900 K": [0.54, 0.54, 0.54, null]}, "highest_power_factor_over_relaxation_time_1e10_W_per_m_K2_s": {"300 K": 3.1, "600 K": 8.5, "900 K": 16}, "doping_at_that_power_factor_per_cm3": {"300 K": 4e+19, "600 K": 1e+20, "900 K": 2e+20}, "seebeck_coefficient_at_that_power_factor_microvolt_per_K": {"300 K": -129, "600 K": -133, "900 K": -133}, "gap_of_these_bands_eV": 9.56}, "structure": {"cell": {"a": 8.406}, "sites": [["Rb", "8c", 0.25, 0.25, 0.25], ["Si", "4a", 0, 0, 0], ["F", "24e", 0.202, 0, 0]], "relaxed_in": "r²SCAN", "starting_structure": "a calculated one from the Materials Project"}, "ground_state": {"method": "r²SCAN", "program": "dft", "energy_above_hull_meV_per_atom": 0, "magnetic_order": "none"}, "notes_on_the_results": {"notes": ["The bands are r²SCAN's, corrected by a fit to HSE06's own levels at 39 k-points. Near the edges the fit misses a point that is left out of it by about 1 meV, on average.", "The bands have a gap of 9.56 eV, against a gap of 8.27 eV in r²SCAN with spin–orbit coupling.", "Within 0.3 eV of their bottom, the conduction bands have minima at Γ (one valley).", "A null Seebeck coefficient at one doping is where the Fermi level would lie over 0.5 eV beyond the gap, which wasn't calculated."]}, "run_times": {"this_property": ["r²SCAN+SOC single point with band energies, 3 runs (9 atoms, 4×4×4 k-mesh): from 9 s (bands at 8 k-points) to 24 s (bands at 7 k-points) on 4 vCPUs, summing to 49 s.", "r²SCAN+SOC single point with band energies (9 atoms, 4×4×4 k-mesh, bands at 38 k-points): 8 s on 16 vCPUs (AMD EPYC).", "Gaussian-process model of a hybrid's correction to the bands, 3 runs: 1 to 2 s each on 4 vCPUs (Intel Xeon), summing to 5 s.", "HSE06+SOC single point with band energies, 2 runs (9 atoms, 4×4×4 k-mesh, light settings): 36 s (bands at 13 k-points) and 72 s (bands at 18 k-points) on 16 vCPUs (AMD EPYC).", "BoltzTraP2, band interpolation and Boltzmann transport (9 atoms, 10 bands, 37 irreducible k-points): 8 s on 4 vCPUs (Intel Xeon).", "BoltzTraP2, band interpolation and search for valleys (9 atoms, 10 bands, 37 irreducible k-points): 2 s on 4 vCPUs (Intel Xeon).", "Together these used 35 vCPU-minutes."]}}